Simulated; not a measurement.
{"title": "Diffusion of Li through TaB₂, by Ta vacancies", "series": ["Guests in TaB₂, on the Ta site", "Li in conducting borides, oxides and phosphides, on a metal's site"], "method": "Plane-wave PAW DFT in our DFT code, in a neutral periodic cell of the ideal crystal, of fixed size, at 0 K, with no zero-point energy or spin–orbit coupling. The learned potential PET-OMat-S 1.0 proposed starting structures, and gives none of the values. r²SCAN relaxed them with quicker settings: a 2×2×2 k-mesh, a smearing of 0.2 eV, coarser grids, larger cores for a host's late metals, and plane waves that fade out around 390 eV. r²SCAN's energies are single points at those structures, on a 6×6×5 mesh (interpolated from a coarser one) with that cutoff at 390 eV and a search for lower electronic and magnetic states, and are extrapolated from a smearing of 0.1 eV to none. PBEsol, RPBE and optB86b-vdW gave single points on the coarse mesh, with spin only where r²SCAN has moments and with those structures stretched to each one's own lattice, and take r²SCAN's correction for the mesh. Tantalum has 13 valence electrons.", "search": "The potential found 6 forms and tried 26 paths between them. r²SCAN then made 7 relaxations, screened the saddles that could matter by single points, and made 3 climbing-image elastic bands, from bent starts. No saddle's vibrations were calculated. The search allows one vacancy, within 5.6 Å of the guest, and at most one host atom on a wrong site, so it leaves out clusters of vacancies. This is diffusion through the perfect lattice, while in a real film grain boundaries are often much faster.", "definitions": "The migration barrier is the highest saddle of the lowest path found on which the guest can travel without end, over the defect's lowest form. The pair has to travel as a whole, so the vacancy must also get round the guest, or leave it and come back. A binding energy is positive where the two attract. The activation energies are the highest saddle over the lone guest on its site, with and without the cost of making the vacancy, and hold at low temperature while few guests are paired. But where a vacancy costs less than the binding energy, most guests on these sites are paired in equilibrium, so the one with equilibrium vacancies counts from the pair, and equals the migration barrier. Clusters aren't allowed for. A guest that prefers another sort of site has to pay that difference too. A removed host atom joins its own pure element (body-centred cubic Ta; α-rhombohedral B), so energies for different sites aren't for one equilibrium. A relaxation volume is by how much the defect would swell the crystal at a fixed shape (which the bulk modulus also assumes), and directions are on the conventional cell's three axes.", "known_errors": "Against measurements, the main method's activation energies with equilibrium vacancies, taken at a pure element's chemical potential or midway between the two and not at these records' narrower limits, were 51% off on average (2.25 eV, and at worst 101% too high, for Mo in MoSi₂) for 10 cases in TiC, ZrC, NbC, NiAl, MoSi₂, TiSi₂, CoSi₂ and TiN, and 9 were too high. That misses our mark for the values. The other functionals erred alike. The cell's size and the search's limits explain a part. The rest, which wasn't tested, is probably that real samples are off stoichiometry, and diffuse by clusters of defects or along boundaries. So diffusion in a real film may be many decades faster. The barrier wasn't checked apart from the other terms. In tests, a final mesh 1.6 times as dense moved 9 barriers by 0.01 eV on average (0.4% of their size, and 0.03 eV at most), and 21 vacancies' formation energies by 0.03 eV on average (1.4% of their size, and 0.13 eV at most). Cells of twice the size moved 14 barriers by 0.09 eV on average (3.0% of their size, and 0.39 eV at most), and 12 vacancies' formation energies by 0.07 eV on average (2.3% of their size, and 0.29 eV at most). VASP in our DFT code's place moved 7 barriers by 0.01 eV on average (0.3% of their size, and 0.02 eV at most), and 4 vacancies' formation energies by 0.01 eV on average (0.3% of their size, and 0.02 eV at most). The search can miss a lower path or form. Of 53 routes that a test searched again, twice as hard and with other potentials, 4 ended with a saddle or a resting form over 0.1 eV lower, and 2 with one that much higher, by up to 23% of the barrier. Binding energies are less sure in proportion. The denser mesh moved 7 of them by 0.03 eV on average (9% of their size, and 0.06 eV at most), and the larger cells moved 10 by 0.04 eV (10%, and 0.14 eV at most).", "host": {"name": "TaB₂", "structure": "AlB₂ type", "space_group": "P6/mmm (191)", "r²SCAN lattice constants, Å": [3.09, 3.09, 3.304], "r²SCAN bulk modulus, GPa": 315, "supercell": "192 sites, at least 12.36 Å from their images", "formation energy, eV per atom": {"r²SCAN": -0.68, "PBEsol": -0.71, "RPBE": -0.63, "optB86b-vdW": -0.66}, "r²SCAN mean Bader charges, e": {"Ta": 1.53, "B": -0.76}}, "values": {"migration barrier, eV": {"r²SCAN": 6.17, "PBEsol": 6.35, "RPBE": 5.87, "optB86b-vdW": 6.0}, "vacancy's formation energy, eV": {"against pure Ta": {"r²SCAN": 0.17, "PBEsol": 0.76, "RPBE": 0.18, "optB86b-vdW": 0.42}}, "binding energy of the lowest pair, eV": {"r²SCAN": 0.0, "PBEsol": -0.01, "RPBE": -0.01, "optB86b-vdW": -0.01}, "activation energy at a fixed concentration of vacancies, eV": {"r²SCAN": 6.17, "PBEsol": 6.37, "RPBE": 5.88, "optB86b-vdW": 6.01}, "r²SCAN binding energy of a pair 5.35 Å apart, eV": 0.0, "the path's highest hop that moves the guest": {"in which": "the guest moves 2.89 Å", "its top over the lowest pair, eV": {"r²SCAN": 2.11, "PBEsol": 2.1, "RPBE": 1.97, "optB86b-vdW": 2.04}}, "directions": "That barrier is for travel within the (0 0 1) plane or any equivalent. A vacancy that goes further than 5.6 Å from the guest wasn't tried, and might open more directions at that barrier.", "migration barrier in all three dimensions (an upper bound), eV": {"r²SCAN": 8.66, "PBEsol": 8.96, "RPBE": 8.2, "optB86b-vdW": 8.53}, "agreement": "r²SCAN, PBEsol, RPBE and optB86b-vdW put the migration barrier from 5.87 to 6.35 eV, a spread of 8% of r²SCAN's value."}, "rates": {"about": "Each is log₁₀ of a rate in s⁻¹, as ν exp(−E/kT) with that functional's energy. ν is 4 THz, the frequency in a sine-shaped well of the limiting hop's r²SCAN height, length and mass. That leaves out the entropy and the number of equivalent hops, which can add two or more decades, and an error of 0.1 eV is 0.75 decades at 400 °C.", "one pair's passages over the highest saddle": {"100 °C": {"r²SCAN": -70.7, "PBEsol": -73.2, "RPBE": -66.7, "optB86b-vdW": -68.4}, "400 °C": {"r²SCAN": -33.6, "PBEsol": -35.0, "RPBE": -31.3, "optB86b-vdW": -32.3}, "800 °C": {"r²SCAN": -16.4, "PBEsol": -17.2, "RPBE": -15.0, "optB86b-vdW": -15.6}}}, "the lowest form, in r²SCAN": {"form": "The guest is on a site of Ta, 0.01 Å from its centre. Empty site: Ta (5.3 Å from the guest).", "guest's nearest atoms' distances, Å": {"B": [2.39, 2.39, 2.39, 2.39, 2.4, 2.4, 2.4, 2.4, 2.4, 2.4, 2.4, 2.4], "Ta": [3.08, 3.08, 3.08, 3.08, 3.09, 3.09]}, "guest's Bader charge, e": 0.88, "guest's Bader volume, Å³": 2.8, "guest's moment, μB": 0.0, "relaxation volume, Å³": -6.9, "atoms around the guest (x y z from it, Å)": "B -1.52 -0.87 -1.63; B -1.52 -0.88 1.63; B 1.52 -0.87 -1.63; B 1.52 -0.88 1.63; B -1.52 0.89 -1.62; B -1.53 0.89 1.62; B 1.53 0.89 -1.62; B 1.53 0.89 1.62; B 0.00 -1.77 -1.62; B 0.00 -1.77 1.62; B 0.00 1.77 -1.62; B 0.00 1.77 1.62; Ta -3.08 0.01 0.00; Ta -1.53 -2.67 0.00; Ta 1.53 -2.67 0.00; Ta 3.08 0.01 0.00; Ta -1.55 2.68 0.00; Ta 1.55 2.68 0.00; Ta 0.00 0.00 -3.31; Ta 0.00 0.00 3.32"}, "the highest saddle, in r²SCAN": {"on a hop in which": "an atom of Ta moves 3.05 Å", "that atom's nearest atoms' distances, Å": {"B": [2.07, 2.07, 2.27, 2.27, 2.47, 2.47, 2.47, 2.47], "Li": [2.5]}, "guest's nearest atoms' distances, Å": {"B": [2.16, 2.16, 2.29, 2.29, 2.29, 2.29, 2.55, 2.55, 2.56, 2.56], "Ta": [2.5, 2.77, 2.77]}, "guest's Bader charge, e": 0.85, "guest's Bader volume, Å³": 2.6, "guest's moment, μB": 0.0, "relaxation volume, Å³": -0.5, "atoms around the guest (x y z from it, Å)": "B -1.19 0.70 1.66; B -1.19 0.70 -1.66; B -1.17 -1.07 1.65; B -1.17 -1.07 -1.65; B 0.35 1.55 1.65; B 0.35 1.55 -1.65; Ta 2.17 -1.24 0.00; B 0.42 -1.93 -1.60; B 0.42 -1.93 1.60; B 1.89 0.61 -1.61; B 1.89 0.61 1.61; Ta -2.76 -0.19 0.00; Ta -1.21 2.49 0.00; B 1.88 -1.08 -2.04; B 1.88 -1.08 2.04; Ta -1.12 -2.83 0.00; Ta 1.89 2.39 0.00; Ta 0.32 -0.18 3.40; Ta 0.32 -0.18 -3.40"}, "path": {"about": "Energies here are r²SCAN's with the quicker settings, over form A, which is the lowest with the final ones. These hops can be repeated without end, and each round advances the guest by 1.55 Å along [1 1 0] on average.", "forms": {"A": {"energy, eV": 0.0, "form": "The guest is on a site of Ta, 0.01 Å from its centre. Empty site: Ta (5.3 Å from the guest)."}, "B": {"energy, eV": 0.66, "form": "The guest is on a site of Ta, 0.1 Å from its centre. Empty site: Ta (3.0 Å from the guest)."}}, "hops": [{"from": "B", "to": "B", "in which": "an atom of Ta moves 3.05 Å", "top, eV": 6.13}, {"from": "B", "to": "B", "in which": "the guest moves 2.89 Å", "top, eV": 2.08}]}, "notes_on_the_results": {"doubts": ["In r²SCAN this ideal crystal would gain by forming vacancies at any chemical potentials, so a real one probably differs from it, and nothing is given for an equilibrium."]}, "run_times": ["r²SCAN relaxation of the perfect supercell, in our DFT code (192 atoms): 106 s on 16 vCPUs (AMD EPYC).", "r²SCAN single points at the full cutoff, on the fine mesh with a search for lower electronic states, and on the coarse mesh, in our DFT code, 2 runs (191 to 192 atoms): 726 to 793 s each on 16 vCPUs (AMD EPYC).", "single points in PBEsol, RPBE, optB86b-vdW, in our DFT code, 2 runs (191 to 192 atoms): 202 to 213 s each on 8 vCPUs (AMD EPYC).", "relaxations of a reference crystal or molecule in each functional, in our DFT code, 8 runs (1 to 36 atoms): 5 to 49 s each on 8 vCPUs (AMD EPYC).", "a search for forms and paths with the learned potential PET-OMat-S 1.0, which only proposes structures (191 atoms): 698 s on 8 vCPUs (Intel Xeon).", "a stretch of the search for the lowest path, which is many r²SCAN relaxations and elastic bands, in our DFT code (191 atoms): 78 s on one H100.", "r²SCAN single points at the full cutoff, on the fine mesh with a search for lower electronic states, and on the coarse mesh, in our DFT code, 5 runs (191 to 192 atoms): 30 to 52 s each on one H100.", "single points in PBEsol, RPBE, optB86b-vdW, in our DFT code, 2 runs (191 to 192 atoms): 10 to 25 s each on one H100.", "a search for single sites' forms with the learned potential PET-OMat-S 1.0, which only proposes structures, 2 runs (191 to 192 atoms): 106 to 785 s each on 4 vCPUs (AMD EPYC).", "r²SCAN relaxations of one site, in our DFT code, 2 runs (191 to 192 atoms): 107 to 129 s each on 8 vCPUs (AMD EPYC, AMD EPYC 9755)."]}